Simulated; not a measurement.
{"formula": "Al4TiO8", "space_group": "C2/m", "property": "point defect", "of": {"defect": "F on O's site", "site": ["O", "4i", 0.1702, 0, 0.2259]}, "method": {"name": "r²SCAN supercell at one k-point, searched from several starting structures in PBEsol, corrected for its size, and set against HSE06's band edges", "program": "VASP 6.6.1, with our DFT code for the band edges and the permittivity, and pydefect 0.10.1 for the correction", "known_error": "Twenty donors' levels were 0.15 eV from measured ones on average, but the seven deeper than 0.1 eV were 0.4 off and the worst 1.4; formation energies were 0.5 eV off for Schottky and Frenkel pairs, nearly all in halides, and a like calculation of neutral oxygen vacancies was 0.8 eV off."}, "notes": ["Only the nearest neighbours are listed, so longer bonds may be left out. In such a compound of Ti, HSE06's gap may be too wide as well as too narrow, and the levels' depths err with it. The edges' error also passes into the formation energies of charged states, and of those with a shallow or localised carrier.", "The remaining notes are on the crystal's structure and ground state.", "The gap in r²SCAN is typically 20 to 30% too narrow, by our tests."], "caution": "Some of these results are doubtful; see the notes after them.", "structure": {"cell": {"a": 11.724, "b": 2.935, "c": 9.248, "beta": 123.82}, "sites": [["Al", "4i", 0.238, 0, 0.6323], ["Al", "4i", 0.4631, 0, 0.2892], ["Ti", "2a", 0, 0, 0], ["O", "4i", 0.1047, 0, 0.6846], ["O", "4i", 0.1702, 0, 0.2259], ["O", "4i", 0.3564, 0, 0.5435], ["O", "4i", 0.439, 0, 0.0834]], "relaxed_in": "r²SCAN", "starting_structure": "a calculated one, made by putting other elements into a structure from the Materials Project or the Crystallography Open Database and relaxing it with the learned potential PET-OMat"}, "values": {"host_band_gap_eV": 4.17, "stable_charges": [1, 0], "further_charges_may_be_stable": true, "transition_levels": [{"charges": "+1/0", "above_valence_band_eV": 3.26, "below_conduction_band_eV": 0.92, "kind": "electron localised at the defect"}], "formation_energy_with_fermi_level_at_valence_band_top_eV": {"+1": -3.69, "0": -0.44}, "formation_energy_with_fermi_level_in_mid_gap_eV": -1.61, "growth_for_these_energies": {"favours_the_defect": "most", "chemical_potentials_from_elements_at_0_K_eV": {"F": -4.4, "O": -4.0}, "in_equilibrium_with": ["the phases into which the crystal would decompose, in its place", "solid Al₂O₃ from the Materials Project", "solid TiO₂ from the Materials Project", "solid AlF₃ from the Materials Project", "solid Ti₅O₉"]}, "unpaired_electrons": {"+1": 0, "0": 1}, "capture_of_a_carrier": {"charge_before": 0, "captures": "hole", "zero_phonon_line_eV": 3.26, "relaxation_energy_eV": 0.87, "mean_phonon_energy_meV": 90, "huang_rhys_factor": 9.7, "classical_barrier_to_nonradiative_capture_eV": 1.63, "emission_peak_if_radiative_eV": 2.38, "emission_width_at_300_K_eV": 0.68}}, "ground_state": {"method": "r²SCAN", "program": "our DFT code", "energy_above_hull_meV_per_atom": 21, "magnetic_order": "none"}, "notes_on_the_results": {"notes": ["Its formation energy is below zero at every Fermi level, so either the crystal takes up this defect in bulk, or a competing phase that would limit it isn't listed.", "Charges from +1 to −1 were calculated, in a supercell of 104 atoms whose images lie 11.0 Å apart. There, at one mean-value k-point, away from Γ, VASP relaxed twelve defect structures with PBEsol, and then, with r²SCAN, the best at each charge that the defect held. A relaxation stops, often at its first step in the second functional, once it is predicted to gain under 4 meV more in the first or 8 meV in the second, and that gain is counted. One that runs out of steps may have up to 50 meV left. The size correction (after Kumagai and Oba) uses a static permittivity of 8 to 43 by axis. Of three sites it is on the one that is lowest at a charge of +1, by 0.54 and 0.93 eV in PBEsol. Its other charges were started only there, and on another site its levels may differ. Of the four sites that O has, only three were calculated.", "Aligned by the mean electrostatic potential, HSE06's valence-band top lies 0.84 eV below r²SCAN's, and its conduction-band bottom 0.45 eV above r²SCAN's, whose gap is 2.88 eV with the supercell's settings. Unless it is said below, a deep level stays put while those edges move, so its depth changes by that edge's shift.", "At the level (+1/0) the electron is localised on a single Ti (one with 1 F and 5 O neighbours). Its energy is taken from the orbital that it fills, in the distorted cell with that orbital empty, since r²SCAN would spread it out, and moves with the conduction-band bottom from r²SCAN to HSE06. It isn't known whether the defect can turn negative, since no starting structure put a second electron into the first one's distortion.", "At a charge of +1, it has 2 Al at 1.94 Å and 1 Ti at 2.19 Å, where O had 2 Al at 1.86 Å and 1 Ti at 1.93 Å. At a charge of 0 the defect has the localised electron. 61% of its orbital is on one Ti, with 26% in all on two more Ti nearby. The first Ti's 5 bonds to O, of 1.80 to 1.95 Å, lengthen by between 0.03 and 0.06 Å, and its bond to F, of 2.19 Å, shortens by 0.01 Å.", "These energies put the crystal 21 meV per atom above its competing phases of other formulas, which is within the functional's error, so it is taken as level with them, which narrows the chemical potentials' range or fixes them.", "At a charge of 0 the defect can capture a hole from the valence-band top, which frees 3.26 eV. The atoms then move, by 0.9 amu^½ Å in mass-weighted distance, and give 0.87 eV to phonons, so the emission peaks at 2.38 eV. Of that relaxation, 0.41 eV is the correction for the cell's size, mostly for the ions' polarisation beyond it. The motion and its forces are only those within the cell. By the forces that set off that motion, the phonons' mean energy is 90 meV, and so the Huang–Rhys factor is 9.7. That makes the band 0.66 eV wide at half its height in the cold, and 0.68 eV at 300 K. The two states' parabolas cross 1.6 eV up, which is the classical barrier to capture without light. Any error in HSE06's gap passes into these energies. Stiff modes rule the phonons' mean energy, so the Huang–Rhys factor is a lower bound. The hole is taken from its band's edge, though by this method it first traps itself in this crystal, by 1.10 eV, which would lower the zero-phonon line by as much. In our tests in GaN, this method's emission peaks were 0.15 to 0.9 eV too low.", "At a charge of −1 the extra electrons spread widely from each of the search's usual starting structures that settled in PBEsol, whose conduction band lies too low. So four distorted starting structures were relaxed again at a k-point where that band lies 0.31 eV higher. None gave a settled structure with those electrons localised in the gap. A DX centre isn't ruled out.", "By this method an electron also traps itself in the perfect crystal, by 0.65 eV, so no more than the rest of its depth binds it to the defect.", "F₂ and O₂ are taken as no richer than at 1000 K and 1 bar, and all else is at 0 K. With the Fermi level less than 3.69 eV above the valence-band top its energy is below zero, so it would form until it had pushed the Fermi level back."]}, "run_times": {"this_property": ["Our DFT code, r²SCAN single point (13 atoms, 80 k-points): 6 s on 4 vCPUs (Intel Xeon 6975P-C).", "Our DFT code, HSE06 single point with band energies (13 atoms, 108 k-points, bands at 3 k-points): 63 s on 16 vCPUs (AMD EPYC).", "Our DFT code, r²SCAN single point with band energies (13 atoms, 144 k-points, bands at 4 k-points): 9 s on 4 vCPUs (AMD EPYC).", "Our DFT code, r²SCAN DFPT Γ-point phonons, permittivity and Born charges with their ground state (13 atoms, 108 k-points, further k-points of its own for the field's response): 40 s on 4 vCPUs (Intel Xeon 6975P-C).", "pydefect, finite-size charge corrections, 15 runs: 2 to 3 s each on 4 vCPUs (AMD EPYC), summing to 43 s.", "Its runs, timed or not, include those on the perfect crystal, and any on an element, but not those behind its hull of competing phases."]}}